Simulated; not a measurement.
{"formula": "BaLa2F8", "space_group": "C2/m", "property": "orbital make-up of the electronic states", "method": {"name": "r²SCAN, with Löwdin's projections of the states", "program": "our DFT code", "known_error": "In our tests on 61 crystals, our DFT code and VASP agreed within 0.05 eV on a centre and 1 point on a share nine times in ten, but another choice of orbitals often changes a share by 10 to 60% of itself, and typically moves a centre by 0.1 eV, or by 0.3 for an early metal's d and 0.7 for a metal's p."}, "notes": ["Our DFT code projects the states on free atoms' orbitals, made orthogonal by Löwdin's method, and our own script averages over energy, so counts and shares are approximate.", "A shell's centre is the mean energy of the middle 80% of its filled states, over all its element's atoms, and its marks are the means around their 10% and 90% points. Its count includes its share of the bonds, so a formally empty shell has one too.", "What a shell has below the lowest energy that is counted, as in the 2s bands of N, O and F, is left out, so its count can be short.", "Energies are from the valence-band top, and states are counted down to −12 eV, or −17 for Ba 5p. A shell may have gaps between its marks, so its centre is a mean and needn't be a level. Weight in a distant band can pull a mark far out, and the centre too.", "The shares of the highest filled and the lowest empty state are means over any states that are degenerate with them. Those within 0.3 eV can differ, since a flatter band nearby can outweigh that state.", "The rest of the states lies in shells that aren't named, such as most elements' outer s, or in no orbital, as between the atoms. Most metals' empty p shells aren't projected on, so their neighbours' counts and shares take in part of that weight.", "The empty d shell of Ba is projected on for the shares, and not for the counts.", "The d shells of Ba and La are wide enough to take in part of the neighbours' states, so their weight in the filled states can be too high.", "The f shell of La is empty in the free atom, so its count is mixed in from other states, and its weight in the filled states depends much on the projection.", "r²SCAN puts the empty f levels of La too low, so their share of the lowest empty states can be too high.", "These states are calculated without spin–orbit coupling, which would split Ba 5p.", "The remaining notes are on the crystal's structure and ground state.", "The gap of a halide in r²SCAN is typically 25 to 35% too narrow, by our tests."], "structure": {"cell": {"a": 14.483, "b": 4.06, "c": 6.105, "beta": 113.77}, "sites": [["Ba", "2a", 0, 0, 0], ["La", "4i", 0.327, 0, 0.3266], ["F", "4i", 0.1033, 0, 0.469], ["F", "4i", 0.1795, 0, 0.9505], ["F", "4i", 0.301, 0, 0.6916], ["F", "4i", 0.4722, 0, 0.2429]], "relaxed_in": "r²SCAN", "starting_structure": "a calculated one from the Alexandria database"}, "values": {"filled_shells": {"Ba 5p": {"electrons_per_atom": 5.9, "centre_eV": -8.17, "lower_mark_eV": -8.3, "upper_mark_eV": -6.4}, "La 5d": {"electrons_per_atom": 0.9, "centre_eV": -1.93, "lower_mark_eV": -2.6, "upper_mark_eV": -0.9}, "La 4f": {"electrons_per_atom": 0.2, "centre_eV": -1.21, "lower_mark_eV": -2.1, "upper_mark_eV": -0.4}, "F 2p": {"electrons_per_atom": 5.6, "centre_eV": -1.15, "lower_mark_eV": -2.3, "upper_mark_eV": -0.3}}, "shares_within_0.3_eV_of_the_valence_band_top_percent": {"F 2p": 97, "the rest": 2}, "shares_within_0.3_eV_of_the_conduction_band_bottom_percent": {"La 4f": 97, "La 5d": 1, "F 2p": 1}, "shares_of_the_highest_filled_state_percent": {"F 2p": 98, "the rest": 1}, "shares_of_the_lowest_empty_state_percent": {"La 4f": 92, "La 5d": 5, "Ba 5d": 1, "the rest": 2}}, "ground_state": {"method": "r²SCAN", "program": "our DFT code", "energy_above_hull_meV_per_atom": 24, "magnetic_order": "none"}, "notes_on_the_results": {"notes": ["The highest energy at which Ba 5p holds most of the states is −7.93 eV, and the next band begins 5.15 eV above that."]}, "run_times": {"this_property": ["Our DFT code, r²SCAN single point with density of states, 2 runs (11 atoms, 245 k-points, 1,960-point k-mesh for the density of states): 30 to 31 s each on 16 vCPUs (AMD EPYC).", "Of these, the runs added for the analysis of the shells (methods run: r²SCAN) used 8.3 vCPU-minutes.", "Of these, the runs added for the analysis of the band edges (methods run: r²SCAN) used 8.0 vCPU-minutes.", "A calculation may also rest on runs that weren't added for it."]}}